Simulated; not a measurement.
{"formula": "Na2CdGe2Se6", "space_group": "Cc", "property": "an insulator's gap by GW with its levels iterated, and r²SCAN's screening held", "method": {"name": "evGW₀, starting from the crystal as relaxed in r²SCAN+rVV10", "program": "VASP 6.6.1; our DFT code", "as_run": ["evGW₀, by VASP on top of our DFT code's G₀W₀, on the structure that r²SCAN+rVV10 relaxed in our DFT code, without spin–orbit coupling or phonons. The levels in G are iterated, while the orbitals and the screening stay r²SCAN's."], "by_quantity": ["band gap, least direct gap: evGW₀"], "in_general": "The quasiparticle levels are put back into the Green's function until they reproduce themselves, while the orbitals and the screening stay r²SCAN's. That suits s and p semiconductors, and fails where r²SCAN's bands are poor. Spin–orbit coupling and phonons are left out. On nine simple solids it missed measured gaps, with phonons' effect removed, by 0.1 eV on average and 0.4 at worst. Our DFT code calculates the first step and VASP the further cycles. Our own scripts extrapolate the first step in plane waves and k-points, add the cycles' change, and interpolate onto denser bands."}, "notes": ["evGW₀, by VASP on top of our DFT code's G₀W₀, on the structure that r²SCAN+rVV10 relaxed in our DFT code, without spin–orbit coupling or phonons. The levels in G are iterated, while the orbitals and the screening stay r²SCAN's."], "structure": {"cell": {"a": 7.542, "b": 13.22, "c": 12.11, "beta": 98.49}, "sites": [["Na", "4a", 0, 0.0042, 0], ["Na", "4a", 0.1095, 0.3009, 0.633], ["Cd", "4a", 0.1692, 0.2515, 0.2906], ["Ge", "4a", 0.0483, 0.3599, 0.0106], ["Ge", "4a", 0.3589, 0.0228, 0.7623], ["Se", "4a", 0.0892, 0.0581, 0.2732], ["Se", "4a", 0.1279, 0.4333, 0.8438], ["Se", "4a", 0.3158, 0.3449, 0.1322], ["Se", "4a", 0.3433, 0.1884, 0.8182], ["Se", "4a", 0.3755, 0.2865, 0.4835], ["Se", "4a", 0.3898, 0.0034, 0.0697]], "relaxed_in": "r²SCAN+rVV10", "starting_structure": "a measured one from the Crystallography Open Database"}, "values": {"band_gap_by_evGW₀_in_eV": 3.19, "least_direct_gap_by_evGW₀_in_eV": 3.19}, "notes_on_the_results": {"notes": ["Band gap by evGW₀: 3.19 eV, direct, at Γ.", "Between the two edge states r²SCAN gives a gap of 1.94 eV, one step of GW from it gives 3.00 and evGW₀ gives 3.19.", "One step keeps only the share Z of the correction, 0.77 at the top and 0.79 at the bottom, and iterating the levels restores part of the rest.", "Convergence: the first step is our DFT code's, extrapolated in its k-mesh and basis, with a remainder that is fitted to higher cutoffs in small cells. What the cycles add to it is VASP's, on 3 k-points with the screening cut off at 100 eV. The numerical error is about ±0.09 eV, its largest part from the first step's extrapolations."], "on_the_method": {"caveats": ["The numerical error is about ±0.09 eV, its largest part from the first step's extrapolations."], "uncertainty_of_the_calculation": {"band gap": "0.09 eV"}}}, "run_times": {"this_calculation": ["Our DFT code, G₀W₀@r²SCAN quasiparticle energies with their ground state, 3 runs (22 atoms): from 23 s (1 k-point, 1,518 bands, 100 eV screening cutoff) to 88 s (3 k-points, 1,518 bands, 100 eV screening cutoff) on 4 vCPUs (AMD EPYC), summing to 2.9 min.", "Our DFT code, G₀W₀@r²SCAN quasiparticle energies with their ground state, 2 runs (22 atoms): 50 s (12 k-points, 1,518 bands, 100 eV screening cutoff) and 77 s (1 k-point, 5,846 bands, 260 eV screening cutoff) on 60 vCPUs (AMD EPYC).", "Our DFT code, G₀W₀@r²SCAN quasiparticle energies with their ground state (22 atoms, 1 k-point, 3,036 bands, 165 eV screening cutoff): 49 s on 16 vCPUs (Intel Xeon).", "Our DFT code, r²SCAN+rVV10 single point with band energies (22 atoms, 18 k-points, bands at 4 k-points): 11 s on 16 vCPUs (AMD EPYC)."]}}